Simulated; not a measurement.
{"formula": "Li2AgGe", "space_group": "R-3m", "property": "Seebeck coefficient against doping and temperature", "of": {"carriers": "electrons"}, "method": {"name": "Boltzmann equation at a constant relaxation time, on r²SCAN's bands with spin–orbit coupling", "program": "The DFT code and BoltzTraP2 26.3.1", "known_error": "In our tests on six undoped semimetals at 300 K, it had the wrong sign in four, and missed the measured coefficients by 9 to 177 μV/K. In later tests with the DFT code on ScAs and WSi₂, whose bands overlap by over 1 eV, it had the right signs, and missed their small coefficients by up to 7 μV/K. Our only test on a doped crystal whose bands overlap by over 0.1 eV in r²SCAN was Cu₃SbSe₄, which is really a semiconductor, and there it missed measured coefficients by up to 340 μV/K."}, "notes": ["Each mass is that of one parabolic band with as many electrons and the same conductivity or Seebeck coefficient. Those are of the electrons alone, and count the undoped crystal's own among them. The Seebeck mass is null where no such band was found.", "The values without an axis are for grains of all orientations side by side.", "While one sign of carrier conducts, the coefficient depends on how the relaxation time changes with energy, and not on its length. The second set of values has scattering in proportion to the density of states, which in doped crystals missed measurements by more, nearly always falling short, and sometimes had the wrong sign. Among undoped semimetals it had the measured sign in CoSi, NbP, NbAs, TaAs and ScAs, but on r²SCAN's bands not in Fe₂VAl.", "Doping only moves the Fermi level in the static crystal's bands, which is crude at 10²¹ per cm³. Phonon drag and polarons are left out, and whether the crystal can be so doped or so heated isn't calculated."], "caution": "Some of these results are doubtful; see the notes after them.", "structure": {"cell": {"a": 4.444, "c": 42.676}, "sites": [["Li", "6c", 0, 0, 0.0927], ["Li", "6c", 0, 0, 0.1542], ["Li", "6c", 0, 0, 0.3421], ["Li", "6c", 0, 0, 0.4034], ["Ag", "6c", 0, 0, 0.2805], ["Ag", "6c", 0, 0, 0.4649], ["Ge", "6c", 0, 0, 0.0297], ["Ge", "6c", 0, 0, 0.2166]], "relaxed_in": "r²SCAN", "starting_structure": "a measured one from the Crystallography Open Database"}, "values": {"seebeck_coefficient_microvolt_per_K": null}, "ground_state": {"method": "r²SCAN", "program": "dft", "energy_above_hull_meV_per_atom": 0, "magnetic_order": "none"}, "notes_on_the_results": {"notes": ["The interpolation misses further points by about 14 meV, which is more than our check allows. So the figures are only a guide, and aren't counted as this crystal's values.", "The undoped crystal's own electrons and holes change the coefficient by 10 μV/K or more up to 10²¹ per cm³ at 300 K, up to 10²¹ at 600 K and up to 10²¹ at 900 K, and the second set's often at heavier doping and lower temperature too. Those values, of which some even have their sign reversed, hang on the overlap, and on giving electrons and holes the same relaxation time. r²SCAN can close a real gap. HSE06 gives these bands no gap.", "The bands have an overlap of 2.93 eV, against an overlap of 2.85 eV without spin–orbit coupling. A narrow gap or an overlap can change much with the method, and these results with it.", "Within 0.3 eV of their bottom, the conduction bands have minima at a point near k = (0.31, 0.34, 1) (2 valleys). Here k is in the reciprocal axes of the conventional cell. Valleys with a barrier of under 15 meV between them count as one.", "BoltzTraP2 interpolated the bands from 663 k-points that symmetry leaves distinct, and misses further points in and around the overlap by about 14 meV.", "If the real crystal has a gap, even HSE06 may leave it too narrow or closed, since the structure was relaxed without one, which can move the bonds that set it.", "The undoped values hang on the overlap, and the coefficient above all on the assumption that electrons and holes have the same relaxation time.", "No doping that was calculated gives the coefficient the carriers' own sign, so they have no power factor.", "The remaining notes are on the crystal's structure and ground state.", "Only estimates put some other structures of this formula higher, so one may still be lower. They rest partly on a stored DFT result in the DFT code's r²SCAN+rVV10, shifted by a fit to the scale of the DFT code's r²SCAN, and partly on a structure that a learned potential relaxed, and DFT didn't."]}, "run_times": {"this_property": ["r²SCAN+SOC single point with band energies, 6 runs (16 atoms, 256 k-points): from 19 s (bands at 21 k-points) to 56 s (bands at 133 k-points) on 16 vCPUs, summing to 4.4 min.", "BoltzTraP2, band interpolation and Boltzmann transport (16 atoms, 17 bands, 663 irreducible k-points): 16 s on 4 vCPUs (Intel Xeon).", "BoltzTraP2, band interpolation and search for valleys (16 atoms, 17 bands, 663 irreducible k-points): 11 s on 4 vCPUs (Intel Xeon).", "Together these used 72 vCPU-minutes."]}}